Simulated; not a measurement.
{"formula": "Ba2ZnBiSb", "space_group": "Cmc2_1", "property": "Seebeck coefficient against doping and temperature", "of": {"carriers": "holes"}, "method": {"name": "Boltzmann equation at a constant relaxation time, on r²SCAN's bands with spin–orbit coupling and without rVV10", "program": "The DFT code and BoltzTraP2 26.3.1", "known_error": "In our tests on six undoped semimetals at 300 K, it had the wrong sign in four, and missed the measured coefficients by 9 to 177 μV/K. In later tests with the DFT code on ScAs and WSi₂, whose bands overlap by over 1 eV, it had the right signs, and missed their small coefficients by up to 7 μV/K. In our tests on 18 doped crystals with gaps under 1 eV in r²SCAN, it missed 76 measured coefficients by 24 μV/K in the median, and nine in ten by under 100. Our checks add no k-points between the lines that a note describes, so a value can occasionally be off by several times what they show, above all where many bands cross near an edge, as in a supercell."}, "notes": ["The undoped values hang on the gap, and the coefficient above all on the assumption that electrons and holes have the same relaxation time.", "Each mass is that of one parabolic band with as many holes and the same conductivity or Seebeck coefficient. Those are of the holes alone, and count the undoped crystal's own among them.", "The values without an axis are for grains of all orientations side by side.", "While one sign of carrier conducts, the coefficient depends on how the relaxation time changes with energy, and not on its length. The second set of values has scattering in proportion to the density of states, which in doped crystals missed measurements by more, nearly always falling short, and sometimes had the wrong sign.", "Doping only moves the Fermi level in the static crystal's bands, which is crude at 10²¹ per cm³. Phonon drag and polarons are left out, and whether the crystal can be so doped or so heated isn't calculated.", "The remaining notes are on the crystal's structure and ground state.", "The ground state's two gaps alone don't show whether spin–orbit coupling has inverted the bands.", "Without spin–orbit coupling, the gap in r²SCAN+rVV10 of a compound of Pb, Bi or Po can be far wider than the real one, as it is in PbTe and Bi₂Te₃.", "With spin–orbit coupling a gap in r²SCAN+rVV10 is usually too narrow, unless the bands are inverted, so it needn't be nearer the real one than the gap without."], "caution": "Some of these results are doubtful; see the notes after them.", "values": {"net_doping_per_cm3": [1e+18, 1e+19, 1e+20, 1e+21], "seebeck_coefficient_microvolt_per_K": {"300 K": [305, 166, 72, 15], "600 K": [19, 227, 132, 33], "900 K": [-11, 95, 172, 52]}, "seebeck_coefficient_with_scattering_by_density_of_states_microvolt_per_K": {"300 K": [149, 84, 25, -10], "600 K": [-114, 36, 50, -13], "900 K": [-75, -52, 56, -12]}, "seebeck_coefficient_by_axis_microvolt_per_K": {"a": {"300 K": [321, 162, 65, 17], "600 K": [122, 240, 122, 35], "900 K": [5, 116, 164, 54]}, "b": {"300 K": [null, null, 70, 10], "600 K": [null, 204, 124, 21], "900 K": [-1, 87, 158, 35]}, "c": {"300 K": [278, 199, 94, 15], "600 K": [-86, 223, 166, 38], "900 K": [-50, 62, 204, 60]}}, "conductivity_over_relaxation_time_1e18_per_ohm_m_s": {"300 K": [0.11, 0.88, 5.9, 30], "600 K": [0.4, 0.77, 5.5, 29], "900 K": [1.2, 1.3, 4.9, 27]}, "conductivity_over_relaxation_time_by_axis_1e18_per_ohm_m_s": {"a": {"300 K": [0.19, 1.5, 9.4, 42], "600 K": [0.49, 1.2, 8.5, 40], "900 K": [1.6, 1.9, 7.5, 38]}, "b": {"300 K": [null, null, 4.9, 19], "600 K": [0.41, 0.66, 4.4, 18], "900 K": [1.1, 1.1, 3.9, 17]}, "c": {"300 K": [0.039, 0.33, 3.4, 30], "600 K": [0.3, 0.4, 3.5, 28], "900 K": [0.94, 0.92, 3.4, 25]}}, "undoped_seebeck_coefficient_microvolt_per_K": {"300 K": -84, "600 K": -39, "900 K": -24}, "undoped_seebeck_coefficient_with_scattering_by_density_of_states_microvolt_per_K": {"300 K": -230, "600 K": -122, "900 K": -76}, "undoped_seebeck_coefficient_by_axis_microvolt_per_K": {"a": {"300 K": 117, "600 K": 61, "900 K": -10}, "b": {"300 K": null, "600 K": null, "900 K": -11}, "c": {"300 K": -245, "600 K": -132, "900 K": -62}}, "undoped_conductivity_over_relaxation_time_1e18_per_ohm_m_s": {"300 K": 0.042, "600 K": 0.41, "900 K": 1.2}, "undoped_conductivity_over_relaxation_time_by_axis_1e18_per_ohm_m_s": {"a": {"300 K": 0.044, "600 K": 0.47, "900 K": 1.6}, "b": {"300 K": null, "600 K": 0.44, "900 K": 1.1}, "c": {"300 K": 0.033, "600 K": 0.33, "900 K": 0.96}}, "undoped_carriers_of_each_sign_per_cm3": {"300 K": 1.4e+17, "600 K": 2.1e+18, "900 K": 9.3e+18}, "fermi_level_below_the_valence_band_top_eV": {"300 K": [-0.03, 0.04, 0.17, 0.48], "600 K": [-0.09, -0.02, 0.15, 0.47], "900 K": [-0.11, -0.07, 0.11, 0.45]}, "conductivity_mass_in_electron_masses": {"300 K": [0.28, 0.32, 0.48, 0.93], "600 K": [0.4, 0.41, 0.51, 0.98], "900 K": [0.5, 0.51, 0.58, 1.1]}, "seebeck_mass_in_electron_masses": {"300 K": [0.29, 0.33, 0.53, 0.5], "600 K": [0.42, 0.43, 0.55, 0.55], "900 K": [0.51, 0.52, 0.57, 0.59]}, "highest_power_factor_over_relaxation_time_1e10_W_per_m_K2_s": {"300 K": 3.0, "600 K": 9.7, "900 K": 16}, "doping_at_that_power_factor_per_cm3": {"300 K": 1e+20, "600 K": 1e+20, "900 K": 2e+20}, "seebeck_coefficient_at_that_power_factor_microvolt_per_K": {"300 K": 72, "600 K": 115, "900 K": 135}, "with_a_coefficient_of_at_least_100_microvolt_per_K": {"highest_power_factor_over_relaxation_time_1e10_W_per_m_K2_s": {"300 K": 2.8}, "doping_at_that_power_factor_per_cm3": {"300 K": 4e+19}, "seebeck_coefficient_at_that_power_factor_microvolt_per_K": {"300 K": 100}}, "gap_of_these_bands_eV": 0.14}, "structure": {"cell": {"a": 4.851, "b": 18.226, "c": 8.313}, "sites": [["Ba", "4a", 0, 0.0302, 0], ["Ba", "4a", 0, 0.2066, 0.307], ["Zn", "4a", 0, 0.4148, 0.1421], ["Bi", "4a", 0, 0.1629, 0.7134], ["Sb", "4a", 0, 0.4379, 0.7938]], "relaxed_in": "r²SCAN+rVV10", "starting_structure": "a calculated one from the Open Quantum Materials Database"}, "ground_state": {"method": "r²SCAN+rVV10", "program": "dft", "energy_above_hull_meV_per_atom": 60, "magnetic_order": "none"}, "notes_on_the_results": {"notes": ["The undoped crystal's own electrons and holes change the coefficient by 10 μV/K or more up to 10¹⁸ per cm³ at 300 K, up to 10¹⁹ at 600 K and up to 10¹⁹ at 900 K, and the second set's often at heavier doping and lower temperature too. Those values, of which some even have their sign reversed, hang on the gap, and on giving electrons and holes the same relaxation time. r²SCAN usually makes a gap too narrow. HSE06 gives these bands a gap of 0.25 eV.", "The bands have a gap of 0.14 eV, against a gap of 0.39 eV without spin–orbit coupling. A narrow gap or an overlap can change much with the method, and these results with it.", "Within 0.3 eV of their top, the valence bands have maxima at Γ (one valley).", "The sums count the calculated bands' states within 1.2 eV of the band edges, with BoltzTraP2's limit on the Fermi function's argument (fd._FD_XMAX) set to 60. For the second set, our script finds the mean squared velocity at each energy in bins of 0.005 meV, on up to eight randomly shifted k-meshes.", "BoltzTraP2 interpolated the bands from 296 k-points that symmetry leaves distinct, and misses further points near the edges by about 1 meV. The crystal's lattice planes lie up to 9.1 Å apart, so each k-point near a band edge was put on a line of 16 across the zone, at right angles to those planes. As a check, the sums were repeated with lines of half as many, and with a Fourier series that is smoother from one line to the next, and on a coarser mesh of the interpolated bands, each time with other random shifts. That changes the given tables of Seebeck coefficients and conductivities by 5% or less, with a coefficient's size taken as at least 86 μV/K and at most 500. Any that it changes by over 5%, or doesn't give, is null, as is an axis's coefficient wherever its conductivity is. So is any mass or power factor that rests on one, or itself changes by over 10%, or whose best doping isn't settled.", "The highest power factor is sought among the dopings of 10¹⁷ to 10²¹ per cm³ that give the coefficient the carriers' own sign, and leave the Fermi level within 0.5 eV of the gap. At 300 K its coefficient is under 100 μV/K in size, so the carriers' own conduction of heat would leave a poor thermoelectric."]}, "run_times": {"this_property": ["r²SCAN single point, 2 runs (10 atoms): 11 s (24 k-points) and 24 s (144 k-points) on 4 vCPUs (AMD EPYC).", "r²SCAN single point with band energies (10 atoms, 60 k-points, bands at 102 k-points): 23 s on 16 vCPUs (AMD EPYC).", "r²SCAN single point with band energies (10 atoms, 60 k-points, bands at 11 k-points): 22 s on 4 vCPUs (AMD EPYC).", "r²SCAN+SOC single point with band energies, 4 runs (10 atoms, 48 k-points): from 16 s (bands at 13 k-points) to 79 s (bands at 46 k-points) on 16 vCPUs, summing to 2.9 min.", "r²SCAN+SOC single point with band energies (10 atoms, 48 k-points, bands at 224 k-points): 9.5 min on 16 vCPUs (Intel Xeon).", "BoltzTraP2, band interpolation and Boltzmann transport, 4 runs (10 atoms, 16 bands): from 19 s to 49 s (both of those: 296 irreducible k-points) on 4 vCPUs (AMD EPYC), summing to 2.1 min.", "BoltzTraP2, band interpolation and search for valleys (10 atoms, 16 bands, 78 irreducible k-points): 7 s on 4 vCPUs (AMD EPYC).", "Together these used 3.6 vCPU-hours."]}}